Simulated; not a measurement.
{"formula": "Ba2Si5N8", "space_group": "Pmn2_1", "property": "point defect", "of": {"defect": "K on Ba's site", "site": ["Ba", "2a", 0, 0.1442, 0.3676]}, "method": {"name": "r²SCAN supercell at one k-point, searched from several starting structures in PBEsol, relaxed in VASP, given its energies by single points in our DFT code, corrected for its size, and set against HSE06's band edges", "program": "VASP 6.6.1 for the supercells' structures, with our DFT code for their energies, our DFT code for the band edges and the permittivity, and pydefect 0.10.1 for the correction", "known_error": "Twenty-four acceptors' levels were 0.26 eV from measured ones on average, and mostly too deep, and localised holes were up to 0.8 eV too deep; formation energies were 0.5 eV off for Schottky and Frenkel pairs, nearly all in halides, and a like calculation of neutral oxygen vacancies was 0.8 eV off. All those tests but the oxygen vacancies' had VASP's energies for the supercells, and not our DFT code's. The cells weren't relaxed again in our DFT code, which would usually change the energies only slightly. A capture's relaxation and emission peak are more sensitive to that."}, "notes": ["Charges from +1 to −1 were calculated, in a supercell of 120 atoms whose images lie 11.7 Å apart. There, at one mean-value k-point, away from Γ, VASP relaxed nine defect structures with PBEsol, and then, with r²SCAN, the best at each charge that the defect held. A relaxation stops, often at its first step in the second functional, once it is predicted to gain under 4 meV more in the first or 8 meV in the second, and that gain is counted. One that runs out of steps may have up to 50 meV left. The size correction (after Kumagai and Oba) uses a static permittivity of 10.2 to 12.2 by axis. Of two sites it is on the one that is lowest at a charge of −1, by 0.04 eV in PBEsol. Its other charges were started only there, and on another site its levels may differ.", "The remaining notes are on the crystal's structure and ground state.", "The gap in r²SCAN is typically 20 to 30% too narrow, by our tests."], "caution": "Some of these results are doubtful; see the notes after them.", "structure": {"cell": {"a": 5.784, "b": 6.968, "c": 9.387}, "sites": [["Ba", "2a", 0, 0.1201, 0], ["Ba", "2a", 0, 0.1442, 0.3676], ["Si", "2a", 0, 0.5804, 0.9072], ["Si", "2a", 0, 0.6001, 0.4712], ["Si", "2a", 0, 0.9475, 0.6903], ["Si", "4b", 0.2493, 0.6639, 0.1887], ["N", "2a", 0, 0.4235, 0.6031], ["N", "2a", 0, 0.5818, 0.0973], ["N", "2a", 0, 0.8014, 0.8386], ["N", "2a", 0, 0.8242, 0.5327], ["N", "4b", 0.2383, 0.0947, 0.6982], ["N", "4b", 0.2469, 0.554, 0.3611]], "relaxed_in": "r²SCAN", "starting_structure": "a calculated one from the Materials Project"}, "values": {"host_band_gap_eV": 4.13, "stable_charges": [0, -1], "further_charges_may_be_stable": true, "transition_levels": [{"charges": "0/-1", "above_valence_band_eV": 0.88, "below_conduction_band_eV": 3.25, "kind": "hole localised at the defect"}], "formation_energy_with_fermi_level_at_valence_band_top_eV": {"0": 1.33, "-1": 2.21}, "formation_energy_with_fermi_level_in_mid_gap_eV": 0.14, "growth_for_these_energies": {"favours_the_defect": "most", "chemical_potentials_from_elements_at_0_K_eV": {"K": -0.29, "Ba": -1.9}, "in_equilibrium_with": ["N₂ gas at 1000 K and 1 bar", "solid BaSi₇N₁₀ from the Materials Project", "solid KSi₂N₃ (structure by analogy)"]}, "unpaired_electrons": {"0": 1, "-1": 0}, "capture_of_a_carrier": {"charge_before": 0, "captures": "electron", "zero_phonon_line_eV": 3.25, "relaxation_energy_eV": 0.85, "mean_phonon_energy_meV": 74, "huang_rhys_factor": 11.4, "classical_barrier_to_nonradiative_capture_eV": 1.71, "emission_peak_if_radiative_eV": 2.4, "emission_width_at_300_K_eV": 0.63}}, "ground_state": {"method": "r²SCAN", "program": "our DFT code", "energy_above_hull_meV_per_atom": 0, "magnetic_order": "none"}, "notes_on_the_results": {"notes": ["Aligned by the mean electrostatic potential, HSE06's valence-band top lies 0.63 eV below r²SCAN's, and its conduction-band bottom 0.23 eV above r²SCAN's, whose gap is 3.27 eV with the supercell's settings. Unless it is said below, a deep level stays put while those edges move, so its depth changes by that edge's shift.", "The formation energies and levels are from single points in our DFT code with r²SCAN, at the same k-point, on the structures that VASP relaxed: the perfect cell's and the defect's at a charge of −1, and also as the trapped hole distorts it. The elements' energies are our DFT code's too, as the chemical potentials are. The structures, the spins, the orbitals that decide which states count and the relaxation that follows a capture are VASP's. So are r²SCAN's own gap and band edges above, and the energy by which the perfect crystal traps a carrier, which therefore compares only roughly with the energies here.", "At the level (0/−1) the hole is localised on a pair of N that were 2.74 Å apart. Its energy is taken from the orbital that it empties, in the distorted cell with that orbital filled, since r²SCAN would spread it out, and moves with the valence-band top from r²SCAN to HSE06. It isn't known whether the defect can turn positive, since no starting structure put a second hole into the first one's distortion.", "At a charge of −1, it has 8 N at 2.78 to 3.15 Å, 2 Si at 3.25 to 3.36 Å and 1 Ba at 3.33 Å, where Ba had 8 N at 2.72 to 3.19 Å, 2 Si at 3.32 Å and 1 Ba at 3.45 Å. At a charge of 0 the defect has the localised hole. It is shared by two N, which close from 2.74 to 2.52 Å and hold 45% and 33% of its orbital.", "At a charge of 0 the defect can capture an electron from the conduction-band bottom, which frees 3.25 eV. The atoms then move, by 1.9 amu^½ Å in mass-weighted distance, and give 0.85 eV to phonons, so the emission peaks at 2.40 eV. Of that relaxation, 0.20 eV is the correction for the cell's size, mostly for the ions' polarisation beyond it. The motion and its forces are only those within the cell. By the forces that set off that motion, the phonons' mean energy is 74 meV, and so the Huang–Rhys factor is 11. That makes the band 0.59 eV wide at half its height in the cold, and 0.63 eV at 300 K. The two states' parabolas cross 1.7 eV up, which is the classical barrier to capture without light. Any error in HSE06's gap passes into these energies. Stiff modes rule the phonons' mean energy, so the Huang–Rhys factor is a lower bound. In our tests in GaN, this method's emission peaks were 0.15 to 0.9 eV too low.", "By this method a hole also traps itself in the perfect crystal, by 0.42 eV, so no more than the rest of its depth binds it to the defect.", "N₂ is taken as no richer than at 1000 K and 1 bar, and all else is at 0 K. With the Fermi level less than 1.92 eV below the conduction-band bottom its energy is below zero, so it would form until it had pushed the Fermi level back.", "Only the nearest neighbours are listed, so longer bonds may be left out. HSE06 often makes so wide a gap too narrow, by a few tenths of an eV or, in the widest, by over 2 eV, so levels may lie further from one edge or both than is given, and one just inside the true gap may be missed. The edges' error also passes into the formation energies of charged states, and of those with a shallow or localised carrier."]}, "run_times": {"this_property": ["Our DFT code, r²SCAN single point (30 atoms, 24 k-points): 14 s on 4 vCPUs (AMD EPYC).", "Our DFT code, HSE06 single point with band energies (30 atoms, 18 k-points, bands at 2 k-points): 1.9 min on 16 vCPUs (AMD EPYC).", "Our DFT code, r²SCAN single point with band energies (30 atoms, 75 k-points, bands at 4 k-points): 9 s on 16 vCPUs (AMD EPYC).", "Our DFT code, r²SCAN DFPT Γ-point phonons, permittivity and Born charges with their ground state (30 atoms, 24 k-points, further k-points of its own for the field's response): 82 s on 16 vCPUs (AMD EPYC).", "pydefect, finite-size charge corrections, 18 runs: 3 to 5 s each on 4 vCPUs, summing to 67 s.", "Our DFT code, r²SCAN single point, 3 runs (120 atoms, 1 k-point): from 27 s to 39 s (charged cell) on 4 vCPUs (Intel Xeon), summing to 1.8 min.", "Our DFT code, r²SCAN single point with band energies (30 atoms, 75 k-points, bands at 14 k-points): 46 s on 4 vCPUs (Intel Xeon).", "Its runs, timed or not, include those on the perfect crystal, and any on an element, but not those behind its hull of competing phases."]}}